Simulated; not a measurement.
{"subject": "A step of wet etching: the Si–N bond of SiH–NH at a corner of the cage Si₄(NH)₆, whose other corners bear H, attacked in water by water, helped by H₃PO₄, with 3 further water molecules", "context": "The cluster is a free molecule that stands for one site of silicon nitride, with no lattice to hold it. The etchant is met in hot phosphoric acid. Clusters and etchants are crossed systematically, so this needn't be a workable etch, and one step's rate isn't a film's etch rate.", "cluster_smiles": "N1[SiH]2N[SiH]3N[SiH]1N[SiH:1](N2)[NH:2]3", "etchant_smiles": "[OH2:3].OP(O)(O)=O", "numbered_atoms": "1 is the centre, 2 leaves it, and 3 or an atom like it attacks. Protons on N, O, S and halogens are free to move, so the names are of the starting forms.", "total_charge": 0, "method": {"search": "A learned potential (OrbMol-v2), with a correction for the solvent that we fitted to DFT, searched at random for the complexes, intermediates and saddles, with protons passing directly or by way of the other molecules. It kept only paths on which the named etchant breaks the named bond, though a water may bind the centre too, and which leave the cluster's other bonds whole. So an attack by another of the molecules, on another bond or on a capping group may be faster. Most of that search ran on a quicker network that we taught to copy the potential, which then refined the lowest. All structures are closed shells, so no path by way of radicals, or of the solid's own electrons and holes, was searched.", "structures_and_vibrations": "B3LYP-D4 in PySCF, in a C-PCM continuum of water with SMD's radii (but at least 2 Å for metals), then converged the lowest candidates, followed each saddle downhill to both its ends by relaxations in short steps, and gave the vibrations, by differences of its forces. Its basis is def2-SVP on H to F, and def2-TZVP on heavier atoms without the main groups' f functions, with diffuse functions on N, chalcogens and halogens. Every structure, vibration and energy here is from DFT or beyond. ", "energies": "Final energies are single points by PySCF, in the def2-TZVPD basis with density fitting, in SMD's continuum of water at 25 °C, with SMD18's radii for Br and I and at least 2 Å for each metal. Elements past Kr have def2's scalar-relativistic core potentials, and there is no other relativity, no spin–orbit coupling and no counterpoise correction. The second continuum is C-PCM, with 1.2 times the van der Waals radii (1.32 Å for H, and at least 2.4 Å for metals) and no surface tensions. The values in a vacuum are on the same structures. There most ions with two or more negative charges don't bind their last electrons, which only the basis holds in. CCSD(T) is a composite estimate of its basis limit in a vacuum, with ωB97M-V's solvation energy added: Hartree–Fock in quadruple zeta, MP2's correlation extrapolated from triple and quadruple zeta (both by PySCF), and Psi4's DLPNO-CCSD(T) less its local MP2 in triple zeta, with its normal cut-offs, but for a tight one on pairs and looser ones on triples. The bases are jun-cc-pV(n+d)Z for H, B to F and Al to Cl, cc-pwCVnZ for the d block, and aug-cc-pwCVnZ less its highest diffuse shell for the heavier p block, with core potentials from Cu on. The d block's outer cores and the heavier p block's d shells are correlated, and other cores are frozen. On 14 small reactions of ours, the local approximation was 0.014 eV (0.6% of their mean size) from canonical CCSD(T) on average, and at most 0.04 eV (3%), and bound every complex a little too weakly.", "charges_and_bond_orders": "Charges, Wiberg's bond orders (both in intrinsic atomic orbitals) and frontier levels are ωB97M-V's in SMD. Atoms are numbered by their lines in that point's own structure, and angles are in degrees.", "free_energies": "A free energy adds to each method's energy the zero-point and thermal terms of a rigid rotor and harmonic oscillator, with Grimme's free-rotor entropy for soft modes, at 1 mol/L. Each state is the lowest arrangement that was found for it, with no symmetry number or entropy of conformers, so values are for one bond. Changes of conformer and of hydrogen bonds, the moves of protons away from an intermediate's centre or within the reactants' and products' complexes, and a metal's uptake of water are all taken to be fast.", "barriers_and_rates": "The barrier is the largest rise in free energy along the path, from the separate reactants, their complex, or any intermediate that is reached before that rise's top. B3LYP-D4, with estimated thermal terms, judges which minima off the path are so reached. But where such a minimum seemed deep enough to raise the barrier, and its way in lay within about 30 kJ/mol of that top, ωB97M-V at 25 °C settles it for all methods. Every method's barrier is along the path that is lowest by ωB97M-V, which needn't be its own lowest. Rates are Eyring's, with no tunnelling or recrossing. The continuum is that of pure water at 25 °C at every temperature, which is a rough stand-in for a hot or concentrated bath, and its own entropy is counted in the energy. Bringing molecules together costs a gas's entropy here, so a barrier from the separate reactants probably grows too fast with temperature, by roughly 15 kJ/mol in 100 K, and these rates give no reliable activation energy."}, "known_errors": "These calculations missed their check against measurements, in every method. On 31 measured rates of molecules in water, ωB97M-V's barriers are 13 kJ/mol (17%) off on average, which is over a hundredfold in rate. It orders 49 of 53 clearly different pairs of molecules' rates rightly, but its differences are about as far off as the measured ones are large. Against 19 etch rates of Si, Ge and their compounds, each taken as one site's barrier, it's 27 kJ/mol (30%) off, and orders only 16 of 21 clear pairs rightly, so it doesn't predict selectivities. Its 22 activation energies are 30 kJ/mol (51%) too low on average. No molecule tested an oxidation, fluoride's attack on Si, or any bond of Si or Ge but Si–O, and nothing tested HfO₂, ZrO₂, a low-k film or any III–V compound but AlN. For Si–N bonds, ωB97M-V's barriers are 38 kJ/mol (40%) too low on average against six etch rates of silicon nitride, and they wrongly make it faster than silica in dilute HF. Water's own path also runs in such a bath, so a barrier above water's doesn't mean that this etchant slows the step. In our own tests, three new searches in place of the one, with an earlier and less thorough way of following them up, moved 102 barriers by 4 kJ/mol (6%) on average, 13 of them by over 10, and by at most 26. Converging and vibrating the structures again in a triple-zeta basis on every atom moved 21 smaller cases' barriers by 1.2 kJ/mol (1.4%) on average, and by at most 4. The forces leave out the grid's response. Adding it, on a finer grid, moved 34 structures' free energies by 0.3 kJ/mol on average (0.4% of a typical barrier), and by at most 3.", "separate_reactants": {"about": "The zero of every level is the cluster alone at 1 mol/L, and the etchant together with its waters at 1 mol/L, each in the continuum.", "cluster": {"centre": "Si8", "centre's_charge": 1.47, "centre's_neighbours": [{"atoms": "Si8–N10", "group": "NH(Si), which leaves", "length_ang": 1.748, "bond_order": 0.76, "charge": -1.2, "hydrogen_bonds_accepted": 0}, {"atoms": "Si8–N7", "group": "NH(Si)", "length_ang": 1.74, "bond_order": 0.8, "charge": -1.2, "hydrogen_bonds_accepted": 0, "angle_from_the_leaving_atom": 106}, {"atoms": "Si8–N9", "group": "NH(Si)", "length_ang": 1.754, "bond_order": 0.75, "charge": -1.2, "hydrogen_bonds_accepted": 0, "angle_from_the_leaving_atom": 108}, {"atoms": "Si8–H18", "group": "H", "length_ang": 1.475, "bond_order": 0.9, "charge": -0.16, "angle_from_the_leaving_atom": 112}], "highest_filled_eV": -9.244, "lowest_empty_eV": 0.757}, "etchant_with_its_waters": {"molecules": "H₃PO₄ + 4 H₂O", "highest_filled_eV": -11.133}}, "mechanism": "associative: the centre takes a new group, and the bond breaks afterwards", "lowest_path_found": [{"point": "the reactants' complex", "molecules": "Si₄H₁₁N₆⁺ + H₂PO₄⁻ + 4 H₂O", "free_energy_at_25_C_kJ_per_mol": {"ωB97M-V": -4.0, "PBE0-D3(BJ)": -14.8, "r²SCAN-D4": -7.0, "LC-ωPBE-D3(BJ)": -15.5, "ωB97M-V in C-PCM": 9.9}, "energy_without_thermal_terms_by_ωB97M-V_kJ_per_mol": -61.9, "centre": "Si8", "centre's_charge": 1.49, "centre's_neighbours": [{"atoms": "Si8–N10", "group": "NH₂(Si), which leaves", "length_ang": 1.82, "bond_order": 0.63, "charge": -0.97, "hydrogen_bonds_accepted": 0}, {"atoms": "Si8–N7", "group": "NH(Si)", "length_ang": 1.746, "bond_order": 0.77, "charge": -1.17, "hydrogen_bonds_accepted": 1, "angle_from_the_leaving_atom": 101}, {"atoms": "Si8–N9", "group": "NH(Si)", "length_ang": 1.716, "bond_order": 0.84, "charge": -1.19, "hydrogen_bonds_accepted": 0, "angle_from_the_leaving_atom": 104}, {"atoms": "Si8–H27", "group": "H", "length_ang": 1.466, "bond_order": 0.91, "charge": -0.12, "angle_from_the_leaving_atom": 111}]}, {"point": "held point 1", "what": "No clearly lower saddle was found for this part, in which Si8–O19 forms. So B3LYP-D4 held that bond at a series of lengths, and relaxed each structure from its neighbour, starting from an arrangement that the learned potential had searched for. This is that scan's highest point.", "scan's_lengths_ang": [1.92, 1.99, 2.14, 2.31, 2.47, 2.63, 2.8, 2.96, 3.12, 3.28, 3.44], "scan's_B3LYP-D4_energies_above_a_minimum_with_the_bond_whole_kJ_per_mol": [-13.9, -11.7, -4.4, 2.8, 7.0, 9.6, 11.3, 12.7, 13.5, 14.1, 14.2], "free_energy_at_25_C_kJ_per_mol": {"ωB97M-V": 8.6, "PBE0-D3(BJ)": 0.6, "r²SCAN-D4": 3.9, "LC-ωPBE-D3(BJ)": -0.3, "ωB97M-V in C-PCM": 19.0}, "energy_without_thermal_terms_by_ωB97M-V_kJ_per_mol": -55.9, "centre": "Si8", "centre's_charge": 1.48, "centre's_neighbours": [{"atoms": "Si8–N10", "group": "NH₂(Si), which leaves", "length_ang": 1.862, "bond_order": 0.59, "charge": -0.95, "hydrogen_bonds_accepted": 0}, {"atoms": "Si8–N7", "group": "NH(Si)", "length_ang": 1.712, "bond_order": 0.82, "charge": -1.2, "hydrogen_bonds_accepted": 0, "angle_from_the_leaving_atom": 103}, {"atoms": "Si8–N9", "group": "NH(Si)", "length_ang": 1.721, "bond_order": 0.81, "charge": -1.19, "hydrogen_bonds_accepted": 0, "angle_from_the_leaving_atom": 102}, {"atoms": "Si8–O19", "group": "OH₂", "length_ang": 3.44, "bond_order": 0, "charge": -0.86, "hydrogen_bonds_accepted": 0, "angle_from_the_leaving_atom": 163}, {"atoms": "Si8–H27", "group": "H", "length_ang": 1.462, "bond_order": 0.91, "charge": -0.12, "angle_from_the_leaving_atom": 107}]}, {"point": "intermediate 1", "what": "an adduct", "molecules": "Si₄H₁₃N₆O⁺ + H₂PO₄⁻ + 3 H₂O", "free_energy_at_25_C_kJ_per_mol": {"ωB97M-V": -9.3, "PBE0-D3(BJ)": -17.0, "r²SCAN-D4": -16.9, "LC-ωPBE-D3(BJ)": -21.9, "ωB97M-V in C-PCM": 10.0}, "energy_without_thermal_terms_by_ωB97M-V_kJ_per_mol": -79.7, "note": "It's the same molecule as intermediate 2, but for its conformer and any protons away from the centre, with a like group named as the one that leaves. So no saddle need be crossed between them.", "centre": "Si8", "centre's_charge": 1.47, "centre's_neighbours": [{"atoms": "Si8–N10", "group": "NH₂(Si), which leaves", "length_ang": 2.059, "bond_order": 0.41, "charge": -0.95, "hydrogen_bonds_accepted": 0}, {"atoms": "Si8–N7", "group": "NH(Si)", "length_ang": 1.738, "bond_order": 0.77, "charge": -1.19, "hydrogen_bonds_accepted": 0, "angle_from_the_leaving_atom": 92}, {"atoms": "Si8–N9", "group": "NH(Si)", "length_ang": 1.742, "bond_order": 0.77, "charge": -1.19, "hydrogen_bonds_accepted": 0, "angle_from_the_leaving_atom": 92}, {"atoms": "Si8–O19", "group": "OH₂", "length_ang": 1.922, "bond_order": 0.4, "charge": -0.7, "hydrogen_bonds_accepted": 1, "angle_from_the_leaving_atom": 172}, {"atoms": "Si8–H27", "group": "H", "length_ang": 1.472, "bond_order": 0.87, "charge": -0.18, "angle_from_the_leaving_atom": 86}]}, {"point": "saddle 1", "what": "Between the two ends of its descents, Si8–N10 breaks and H39 moves from O19 to O12.", "unstable_mode_per_cm": "536i", "that_mode_mostly_changes": ["O12–H39", "O19–H39"], "free_energy_at_25_C_kJ_per_mol": {"ωB97M-V": -15.0, "PBE0-D3(BJ)": -24.3, "r²SCAN-D4": -26.3, "LC-ωPBE-D3(BJ)": -27.9, "ωB97M-V in C-PCM": 2.0}, "energy_without_thermal_terms_by_ωB97M-V_kJ_per_mol": -77.8, "note": "By ωB97M-V, with the thermal terms, it lies under a neighbouring minimum, and so is no barrier from that side.", "centre": "Si8", "centre's_charge": 1.48, "centre's_neighbours": [{"atoms": "Si8–N10", "group": "NH₂(Si), which leaves", "length_ang": 2.139, "bond_order": 0.36, "charge": -0.96, "hydrogen_bonds_accepted": 0}, {"atoms": "Si8–N7", "group": "NH(Si)", "length_ang": 1.74, "bond_order": 0.77, "charge": -1.19, "hydrogen_bonds_accepted": 0, "angle_from_the_leaving_atom": 90}, {"atoms": "Si8–N9", "group": "NH(Si)", "length_ang": 1.745, "bond_order": 0.76, "charge": -1.19, "hydrogen_bonds_accepted": 0, "angle_from_the_leaving_atom": 90}, {"atoms": "Si8–O19", "group": "OH₂", "length_ang": 1.847, "bond_order": 0.47, "charge": -0.74, "hydrogen_bonds_accepted": 1, "angle_from_the_leaving_atom": 172}, {"atoms": "Si8–H27", "group": "H", "length_ang": 1.473, "bond_order": 0.86, "charge": -0.19, "angle_from_the_leaving_atom": 83}], "other_changing_bonds": [{"atoms": "O12–H39", "length_ang": 1.226, "bond_order": 0.4}, {"atoms": "O19–H39", "length_ang": 1.182, "bond_order": 0.44}]}, {"point": "the products' complex", "molecules": "Si₄H₁₃N₆O⁺ + H₂PO₄⁻ + 3 H₂O", "free_energy_at_25_C_kJ_per_mol": {"ωB97M-V": -116.6, "PBE0-D3(BJ)": -126.3, "r²SCAN-D4": -130.0, "LC-ωPBE-D3(BJ)": -126.2, "ωB97M-V in C-PCM": -111.3}, "energy_without_thermal_terms_by_ωB97M-V_kJ_per_mol": -178.8, "centre": "Si8", "centre's_charge": 1.57, "centre's_neighbours": [{"atoms": "Si8–N10", "group": "NH₃(Si), which leaves", "length_ang": 4.662, "bond_order": 0, "charge": -0.8, "hydrogen_bonds_accepted": 0}, {"atoms": "Si8–N7", "group": "NH(Si)", "length_ang": 1.722, "bond_order": 0.79, "charge": -1.2, "hydrogen_bonds_accepted": 0}, {"atoms": "Si8–N9", "group": "NH(Si)", "length_ang": 1.747, "bond_order": 0.74, "charge": -1.19, "hydrogen_bonds_accepted": 1}, {"atoms": "Si8–O19", "group": "OH", "length_ang": 1.651, "bond_order": 0.76, "charge": -0.9, "hydrogen_bonds_accepted": 1}, {"atoms": "Si8–H27", "group": "H", "length_ang": 1.477, "bond_order": 0.85, "charge": -0.2}]}], "barrier": {"at_25_C_kJ_per_mol": {"ωB97M-V": 12.6, "PBE0-D3(BJ)": 15.5, "r²SCAN-D4": 10.9, "LC-ωPBE-D3(BJ)": 15.2, "ωB97M-V in C-PCM": 19.0}, "range_over_the_methods_kJ_per_mol": 8.1, "that_range_as_percent_of_ωB97M-V's_barrier": 64, "by_ωB97M-V_it_runs": "from the reactants' complex to held point 1", "its_parts_by_ωB97M-V_kJ_per_mol": {"energy_in_a_vacuum": 39.5, "the_continuum": -33.5, "zero_point_energy": 2.2, "thermal_enthalpy": -3.8, "minus_T_times_entropy": 8.1}, "the_same_rise_by_the_structures'_B3LYP-D4_kJ_per_mol": 17.7}, "rates": [{"celsius": 25, "barrier_by_ωB97M-V_kJ_per_mol": 12.6, "log10_of_the_rate_per_second_with_1_mol_per_L_of_etchant": {"ωB97M-V": 10.6, "PBE0-D3(BJ)": 10.1, "r²SCAN-D4": 10.9, "LC-ωPBE-D3(BJ)": 10.1, "ωB97M-V in C-PCM": 9.5}, "log10_of_the_dilute_rate_constant_from_the_separate_reactants_by_ωB97M-V_L_per_mol_s": "so high that the reactants' meeting would limit it"}, {"celsius": 80, "barrier_by_ωB97M-V_kJ_per_mol": 19.1, "log10_of_the_rate_per_second_with_1_mol_per_L_of_etchant": {"ωB97M-V": 10.0, "PBE0-D3(BJ)": 10.4, "r²SCAN-D4": 10.7, "LC-ωPBE-D3(BJ)": 10.4, "ωB97M-V in C-PCM": 8.5}}, {"celsius": 160, "barrier_by_ωB97M-V_kJ_per_mol": 34.6, "log10_of_the_rate_per_second_with_1_mol_per_L_of_etchant": {"ωB97M-V": 8.8, "PBE0-D3(BJ)": 9.7, "r²SCAN-D4": 9.4, "LC-ωPBE-D3(BJ)": 9.9, "ωB97M-V in C-PCM": 7.5}}], "another_path": {"mechanism": "associative: the centre takes a new group, and the bond breaks afterwards", "points": ["the reactants' complex", {"point": "saddle 2", "what": "Between the two ends of its descents, Si8–O18 forms.", "unstable_mode_per_cm": "33i", "that_mode_mostly_changes": ["Si8–O18"], "free_energy_at_25_C_kJ_per_mol": {"ωB97M-V": 15.7, "PBE0-D3(BJ)": 5.6, "r²SCAN-D4": 12.9, "LC-ωPBE-D3(BJ)": 4.3, "ωB97M-V in C-PCM": 25.7}, "energy_without_thermal_terms_by_ωB97M-V_kJ_per_mol": -49.4, "centre": "Si8", "centre's_charge": 1.48, "centre's_neighbours": [{"atoms": "Si8–N10", "group": "NH(Si), which leaves", "length_ang": 1.741, "bond_order": 0.76, "charge": -1.17, "hydrogen_bonds_accepted": 1}, {"atoms": "Si8–N7", "group": "NH₂(Si)", "length_ang": 1.841, "bond_order": 0.6, "charge": -0.96, "hydrogen_bonds_accepted": 0, "angle_from_the_leaving_atom": 100}, {"atoms": "Si8–N9", "group": "NH(Si)", "length_ang": 1.713, "bond_order": 0.84, "charge": -1.19, "hydrogen_bonds_accepted": 0, "angle_from_the_leaving_atom": 112}, {"atoms": "Si8–O18", "group": "OH₂", "length_ang": 3.184, "bond_order": 0.03, "charge": -0.82, "hydrogen_bonds_accepted": 1, "angle_from_the_leaving_atom": 67}, {"atoms": "Si8–H27", "group": "H", "length_ang": 1.458, "bond_order": 0.92, "charge": -0.12, "angle_from_the_leaving_atom": 116}]}, {"point": "intermediate 2", "what": "an adduct", "molecules": "Si₄H₁₃N₆O⁺ + H₂PO₄⁻ + 3 H₂O", "free_energy_at_25_C_kJ_per_mol": {"ωB97M-V": -12.3, "PBE0-D3(BJ)": -20.3, "r²SCAN-D4": -19.1, "LC-ωPBE-D3(BJ)": -25.3, "ωB97M-V in C-PCM": 2.5}, "energy_without_thermal_terms_by_ωB97M-V_kJ_per_mol": -76.9, "note": "It's the same molecule as intermediate 1, but for its conformer and any protons away from the centre, with a like group named as the one that leaves. So no saddle need be crossed between them.", "centre": "Si8", "centre's_charge": 1.47, "centre's_neighbours": [{"atoms": "Si8–N10", "group": "NH(Si), which leaves", "length_ang": 1.736, "bond_order": 0.78, "charge": -1.18, "hydrogen_bonds_accepted": 0}, {"atoms": "Si8–N7", "group": "NH₂(Si)", "length_ang": 2.111, "bond_order": 0.38, "charge": -0.95, "hydrogen_bonds_accepted": 0, "angle_from_the_leaving_atom": 91}, {"atoms": "Si8–N9", "group": "NH(Si)", "length_ang": 1.756, "bond_order": 0.73, "charge": -1.17, "hydrogen_bonds_accepted": 1, "angle_from_the_leaving_atom": 113}, {"atoms": "Si8–O19", "group": "OH₂", "length_ang": 1.86, "bond_order": 0.45, "charge": -0.72, "hydrogen_bonds_accepted": 0, "angle_from_the_leaving_atom": 93}, {"atoms": "Si8–H27", "group": "H", "length_ang": 1.472, "bond_order": 0.86, "charge": -0.18, "angle_from_the_leaving_atom": 126}], "imaginary_modes_counted_as_real_per_cm": ["31i"]}, "intermediate 1", "saddle 1", "the products' complex"], "barrier_at_25_C_kJ_per_mol": {"ωB97M-V": 19.7, "PBE0-D3(BJ)": 20.4, "r²SCAN-D4": 19.9, "LC-ωPBE-D3(BJ)": 19.9, "ωB97M-V in C-PCM": 25.7}}, "other_minima": [{"point": "intermediate 3", "what": "an adduct", "molecules": "Si₄H₁₅PN₆O₅ + 3 H₂O", "free_energy_at_25_C_kJ_per_mol": {"ωB97M-V": -68.3, "PBE0-D3(BJ)": -75.3, "r²SCAN-D4": -77.9, "LC-ωPBE-D3(BJ)": -82.7, "ωB97M-V in C-PCM": -60.1}, "energy_without_thermal_terms_by_ωB97M-V_kJ_per_mol": -154.4, "centre": "Si8", "centre's_charge": 1.48, "centre's_neighbours": [{"atoms": "Si8–N10", "group": "NH₂(Si), which leaves", "length_ang": 1.957, "bond_order": 0.48, "charge": -0.96, "hydrogen_bonds_accepted": 0}, {"atoms": "Si8–N7", "group": "NH₂(Si)", "length_ang": 2.123, "bond_order": 0.37, "charge": -0.95, "hydrogen_bonds_accepted": 0, "angle_from_the_leaving_atom": 89}, {"atoms": "Si8–N9", "group": "NH₂(Si)", "length_ang": 2.041, "bond_order": 0.43, "charge": -0.95, "hydrogen_bonds_accepted": 0, "angle_from_the_leaving_atom": 92}, {"atoms": "Si8–O15", "group": "O(P)", "length_ang": 1.743, "bond_order": 0.57, "charge": -0.99, "hydrogen_bonds_accepted": 0, "angle_from_the_leaving_atom": 92}, {"atoms": "Si8–O19", "group": "OH", "length_ang": 1.748, "bond_order": 0.59, "charge": -0.89, "hydrogen_bonds_accepted": 1, "angle_from_the_leaving_atom": 86}, {"atoms": "Si8–H27", "group": "H", "length_ang": 1.49, "bond_order": 0.81, "charge": -0.25, "angle_from_the_leaving_atom": 174}]}], "ways_into_side_wells": [{"from": "the reactants' complex", "to": "an adduct", "point": "saddle 3", "what": "Between the two ends of its descents, Si8–O14 forms and H37 moves from O16 to N7.", "unstable_mode_per_cm": "715i", "that_mode_mostly_changes": ["N7–H37", "O16–H37"], "free_energy_at_25_C_kJ_per_mol": {"ωB97M-V": 20.5, "PBE0-D3(BJ)": 7.4, "r²SCAN-D4": 8.4, "LC-ωPBE-D3(BJ)": 8.2, "ωB97M-V in C-PCM": 25.1}, "energy_without_thermal_terms_by_ωB97M-V_kJ_per_mol": -40.2, "centre": "Si8", "centre's_charge": 1.46, "centre's_neighbours": [{"atoms": "Si8–N10", "group": "NH₂(Si), which leaves", "length_ang": 1.895, "bond_order": 0.56, "charge": -0.95, "hydrogen_bonds_accepted": 0}, {"atoms": "Si8–N7", "group": "NH(Si)", "length_ang": 1.819, "bond_order": 0.65, "charge": -1.09, "hydrogen_bonds_accepted": 1, "angle_from_the_leaving_atom": 105}, {"atoms": "Si8–N9", "group": "NH(Si)", "length_ang": 1.793, "bond_order": 0.7, "charge": -1.2, "hydrogen_bonds_accepted": 0, "angle_from_the_leaving_atom": 92}, {"atoms": "Si8–O14", "group": "O(P)", "length_ang": 1.931, "bond_order": 0.41, "charge": -0.99, "hydrogen_bonds_accepted": 1, "angle_from_the_leaving_atom": 85}, {"atoms": "Si8–H27", "group": "H", "length_ang": 1.477, "bond_order": 0.88, "charge": -0.17, "angle_from_the_leaving_atom": 133}], "other_changing_bonds": [{"atoms": "N7–H37", "length_ang": 1.376, "bond_order": 0.34}, {"atoms": "O16–H37", "length_ang": 1.148, "bond_order": 0.49}]}, {"from": "an adduct", "to": "an adduct", "point": "saddle 4", "what": "Between the two ends of its descents, Si8–O11 forms.", "unstable_mode_per_cm": "48i", "that_mode_mostly_changes": ["Si8–O11"], "free_energy_at_25_C_kJ_per_mol": {"ωB97M-V": 4.4, "PBE0-D3(BJ)": -0.4, "r²SCAN-D4": 1.8, "LC-ωPBE-D3(BJ)": -5.9, "ωB97M-V in C-PCM": 10.2}, "energy_without_thermal_terms_by_ωB97M-V_kJ_per_mol": -67.8, "centre": "Si8", "centre's_charge": 1.48, "centre's_neighbours": [{"atoms": "Si8–N10", "group": "NH(Si), which leaves", "length_ang": 1.784, "bond_order": 0.72, "charge": -1.2, "hydrogen_bonds_accepted": 0}, {"atoms": "Si8–N7", "group": "NH₂(Si)", "length_ang": 1.944, "bond_order": 0.51, "charge": -0.94, "hydrogen_bonds_accepted": 0, "angle_from_the_leaving_atom": 89}, {"atoms": "Si8–N9", "group": "NH₂(Si)", "length_ang": 1.899, "bond_order": 0.54, "charge": -0.95, "hydrogen_bonds_accepted": 0, "angle_from_the_leaving_atom": 99}, {"atoms": "Si8–O11", "group": "OH₂", "length_ang": 3.054, "bond_order": 0.05, "charge": -0.81, "hydrogen_bonds_accepted": 0, "angle_from_the_leaving_atom": 89}, {"atoms": "Si8–O15", "group": "O(P)", "length_ang": 1.774, "bond_order": 0.55, "charge": -1.0, "hydrogen_bonds_accepted": 0, "angle_from_the_leaving_atom": 168}, {"atoms": "Si8–H27", "group": "H", "length_ang": 1.482, "bond_order": 0.85, "charge": -0.2, "angle_from_the_leaving_atom": 92}]}, {"from": "an adduct", "to": "intermediate 3", "point": "saddle 5", "what": "Between the two ends of its descents, H33 moves from O18 to O19 and H39 moves from O19 to N9.", "unstable_mode_per_cm": "1083i", "that_mode_mostly_changes": ["N9–H39", "O19–H39"], "free_energy_at_25_C_kJ_per_mol": {"ωB97M-V": 9.1, "PBE0-D3(BJ)": -4.0, "r²SCAN-D4": -11.7, "LC-ωPBE-D3(BJ)": -11.0, "ωB97M-V in C-PCM": 18.9}, "energy_without_thermal_terms_by_ωB97M-V_kJ_per_mol": -63.8, "centre": "Si8", "centre's_charge": 1.46, "centre's_neighbours": [{"atoms": "Si8–N10", "group": "NH₂(Si), which leaves", "length_ang": 2.005, "bond_order": 0.45, "charge": -0.94, "hydrogen_bonds_accepted": 0}, {"atoms": "Si8–N7", "group": "NH₂(Si)", "length_ang": 2.016, "bond_order": 0.45, "charge": -0.95, "hydrogen_bonds_accepted": 0, "angle_from_the_leaving_atom": 91}, {"atoms": "Si8–N9", "group": "NH₂(Si)", "length_ang": 1.926, "bond_order": 0.54, "charge": -1.06, "hydrogen_bonds_accepted": 0, "angle_from_the_leaving_atom": 89}, {"atoms": "Si8–O14", "group": "O(P)", "length_ang": 1.759, "bond_order": 0.55, "charge": -1.0, "hydrogen_bonds_accepted": 0, "angle_from_the_leaving_atom": 90}, {"atoms": "Si8–O18", "group": "OH₂", "length_ang": 1.87, "bond_order": 0.45, "charge": -0.72, "hydrogen_bonds_accepted": 0, "angle_from_the_leaving_atom": 87}, {"atoms": "Si8–H27", "group": "H", "length_ang": 1.488, "bond_order": 0.81, "charge": -0.25, "angle_from_the_leaving_atom": 178}], "other_changing_bonds": [{"atoms": "N9–H39", "length_ang": 1.27, "bond_order": 0.45}, {"atoms": "O18–H33", "length_ang": 1.031, "bond_order": 0.64}, {"atoms": "O19–H33", "length_ang": 1.521, "bond_order": 0.2}, {"atoms": "O19–H39", "length_ang": 1.249, "bond_order": 0.4}]}], "net_reaction": {"about": "That bond's reaction with the neutral reagent, between separate molecules in the continuum with no explicit water, each at 1 mol/L but for water, which is pure. Against eight measured equilibria, ωB97M-V's net reactions are 28 kJ/mol (109%) too favourable for the four in which HF replaces a borate's OH, and 6 (47%) off on average for the rest.", "smiles": "N1[SiH]2N[SiH]3N[SiH]1N[SiH](N2)N3 + O >> N[SiH]1N[SiH]2N[SiH](O)N[SiH](N1)N2", "free_energy_at_25_C_kJ_per_mol": {"ωB97M-V": -86.0, "PBE0-D3(BJ)": -89.3, "r²SCAN-D4": -96.9, "LC-ωPBE-D3(BJ)": -84.5, "CCSD(T)": -86.5, "ωB97M-V in C-PCM": -88.5}, "energy_without_thermal_terms_by_ωB97M-V_kJ_per_mol": -117.1}, "other_saddles_or_held_points": {"about": "These are the structures' own B3LYP-D4 energies, with no thermal terms, above the reactants' complex. None is on the paths above.", "list": [{"between": ["intermediate 3", "an adduct"], "is_a_saddle": true, "energy_kJ_per_mol": -39.7, "changing_bonds_ang": ["N–H 1.39", "O–H 1.14"]}, {"between": ["the products' complex", "an adduct"], "is_a_saddle": true, "energy_kJ_per_mol": -8.0, "changing_bonds_ang": ["Si–N 2.49"]}, {"between": ["intermediate 3", "an adduct"], "is_a_saddle": true, "energy_kJ_per_mol": -0.4, "changing_bonds_ang": ["Si–O 2.82"]}]}, "starts_in_the_search": 9397, "doubts": ["Some of these results are doubtful; see the notes after them."], "series": ["SiR with three bridges to the cage Si₄(NH)₆, in which what changes is the group R on the centre", "SiH–NH at a corner of the cage Si₄(NH)₆, whose other corners bear H with each etchant"], "structures_ang": {"the separate cluster": ["N -1.149 0.694 -1.468", "Si -0.894 1.540 0.036", "N 0.832 1.786 0.140", "Si 1.798 0.337 0.097", "N 1.377 -0.472 -1.389", "Si -0.312 -0.833 -1.589", "N -0.745 -1.819 -0.207", "Si -0.462 -1.066 1.336", "N -1.338 0.453 1.327", "N 1.249 -0.708 1.377", "H -2.123 0.651 -1.780", "H -1.643 2.809 0.095", "H 1.180 2.532 -0.469", "H 3.242 0.625 0.190", "H 1.977 -1.271 -1.610", "H -0.625 -1.531 -2.850", "H -1.667 -2.259 -0.274", "H -0.871 -1.897 2.484", "H -1.422 0.899 2.244", "H 1.595 -0.468 2.310"], "the reactants' complex": ["N -1.465 -2.236 2.883", "Si -2.802 -1.599 1.971", "N -2.455 -1.991 0.304", "Si -0.924 -1.523 -0.302", "N 0.314 -2.078 0.742", "Si 0.124 -1.713 2.434", "N 0.147 0.052 2.493", "Si -1.176 0.839 1.667", "N -2.691 0.140 2.066", "N -0.878 0.323 -0.052", "O -2.071 1.376 -2.432", "O 4.149 1.403 -0.463", "P 2.848 0.756 -0.131", "O 1.591 1.377 -0.728", "O 2.844 -0.803 -0.501", "O 2.697 0.723 1.459", "O 2.048 -1.359 -2.956", "O 0.585 0.980 -3.179", "O 0.661 3.877 -0.162", "H -1.531 -3.236 3.097", "H -4.109 -2.102 2.414", "H -3.232 -1.894 -0.355", "H -0.718 -1.764 -1.732", "H 1.259 -1.914 0.371", "H 1.188 -2.287 3.270", "H 0.282 0.429 3.438", "H -1.141 2.298 1.796", "H -3.219 0.605 2.808", "H 0.070 0.690 -0.335", "H 1.050 2.991 -0.358", "H -1.174 1.241 -2.820", "H -2.640 0.737 -2.888", "H 1.012 1.220 -2.314", "H 2.585 -1.008 -1.452", "H 2.773 -1.382 -3.600", "H 1.513 -0.563 -3.193", "H 1.781 0.502 1.793", "H 0.931 1.613 -3.827", "H 1.311 4.509 -0.499", "H -1.538 0.771 -0.726"], "held point 1": ["N -1.573 0.638 -0.903", "Si -1.292 1.452 0.630", "N -2.844 1.453 1.420", "Si -3.645 -0.047 1.566", "N -3.699 -0.840 0.055", "Si -2.195 -1.007 -0.818", "N -1.134 -1.919 0.203", "Si -0.737 -1.228 1.718", "N -0.257 0.419 1.570", "N -2.400 -1.069 2.541", "O 1.164 -3.330 -0.955", "O 2.176 0.306 -0.428", "P 2.025 0.133 -1.925", "O 0.717 0.921 -2.406", "O 3.172 0.910 -2.709", "O 2.023 -1.280 -2.434", "O 3.486 3.411 -1.895", "O 2.450 2.791 0.543", "O 2.571 -1.930 1.083", "H -2.152 1.214 -1.526", "H -0.744 2.802 0.456", "H -2.970 2.110 2.195", "H -4.889 -0.046 2.340", "H -4.350 -1.627 -0.008", "H -2.372 -1.617 -2.142", "H -0.413 -2.511 -0.238", "H 0.096 -2.059 2.587", "H 0.732 0.504 1.309", "H -2.277 -0.658 3.478", "H 1.488 -2.606 -1.559", "H -0.097 0.760 -1.838", "H -2.775 -2.015 2.708", "H 1.336 -4.164 -1.415", "H 3.288 1.871 -2.434", "H 3.120 3.321 -0.977", "H 2.889 4.024 -2.350", "H 2.342 1.847 0.245", "H 3.114 2.762 1.247", "H 2.154 -2.600 0.505", "H 2.473 -1.098 0.560"], "intermediate 1": ["N -1.648 0.872 -0.676", "Si -1.351 1.524 0.937", "N -2.863 1.287 1.763", "Si -3.441 -0.330 1.781", "N -3.564 -0.920 0.173", "Si -2.102 -0.831 -0.762", "N -0.854 -1.729 0.026", "Si -0.198 -1.187 1.542", "N -0.132 0.548 1.677", "N -2.040 -1.265 2.460", "O 2.238 -3.015 -1.413", "O 2.205 0.378 -0.827", "P 1.720 0.471 -2.270", "O 1.178 -0.960 -2.713", "O 0.428 1.390 -2.352", "O 2.720 1.020 -3.240", "O 3.850 3.336 -2.106", "O 2.563 2.781 0.419", "O 1.591 -1.325 0.854", "H -2.343 1.449 -1.166", "H -0.948 2.938 0.891", "H -3.010 1.825 2.621", "H -4.647 -0.534 2.596", "H -4.153 -1.745 0.039", "H -2.295 -1.282 -2.149", "H -0.162 -2.118 -0.616", "H 0.254 -2.087 2.615", "H 0.808 0.939 1.600", "H -1.847 -0.983 3.429", "H 1.732 -3.836 -1.514", "H 1.594 -1.747 -2.248", "H -2.256 -2.268 2.507", "H 2.085 -2.732 -0.492", "H -0.313 1.162 -1.697", "H 3.456 3.268 -1.212", "H 3.497 2.542 -2.568", "H 2.371 1.898 0.018", "H 1.711 3.242 0.427", "H 1.867 -0.604 0.125", "H 2.299 -1.373 1.519"], "saddle 1": ["N -1.659 0.867 -0.684", "Si -1.356 1.521 0.929", "N -2.862 1.286 1.763", "Si -3.438 -0.334 1.792", "N -3.573 -0.922 0.182", "Si -2.117 -0.837 -0.761", "N -0.855 -1.730 0.007", "Si -0.136 -1.184 1.495", "N -0.121 0.554 1.650", "N -2.044 -1.260 2.460", "O 2.242 -3.006 -1.394", "O 2.225 0.337 -0.806", "P 1.715 0.444 -2.257", "O 1.169 -0.981 -2.689", "O 0.437 1.371 -2.304", "O 2.727 0.998 -3.204", "O 3.835 3.345 -2.095", "O 2.580 2.784 0.439", "O 1.577 -1.318 0.818", "H -2.357 1.443 -1.172", "H -0.957 2.937 0.876", "H -3.008 1.830 2.616", "H -4.655 -0.520 2.598", "H -4.167 -1.743 0.048", "H -2.323 -1.288 -2.147", "H -0.181 -2.125 -0.650", "H 0.248 -2.075 2.603", "H 0.813 0.962 1.574", "H -1.827 -0.978 3.422", "H 1.741 -3.832 -1.476", "H 1.596 -1.776 -2.240", "H -2.241 -2.266 2.504", "H 2.067 -2.686 -0.487", "H -0.324 1.138 -1.665", "H 3.448 3.277 -1.197", "H 3.491 2.544 -2.548", "H 2.391 1.897 0.056", "H 1.722 3.234 0.457", "H 1.891 -0.517 0.007", "H 2.283 -1.393 1.480"], "saddle 2": ["N 0.049 2.646 -2.859", "Si 1.451 2.878 -1.834", "N 0.827 3.357 -0.279", "Si -0.327 2.297 0.460", "N -1.656 2.011 -0.671", "Si -1.180 1.605 -2.286", "N -0.337 -0.007 -1.972", "Si 1.144 0.101 -0.884", "N 2.131 1.283 -1.635", "N 0.407 0.710 0.571", "O -0.319 -2.548 3.679", "O -1.509 -0.920 1.771", "P -2.624 -1.346 0.687", "O -3.417 0.016 0.383", "O -1.898 -1.768 -0.576", "O -3.563 -2.302 1.330", "O 1.751 -2.836 1.820", "O 2.931 -0.367 1.709", "O 0.155 -3.548 -0.352", "H 0.227 2.615 -3.867", "H 2.411 3.834 -2.402", "H 0.627 4.355 -0.179", "H -0.827 2.802 1.744", "H -2.351 2.766 -0.653", "H -2.286 1.383 -3.222", "H -1.004 -0.700 -1.518", "H 1.738 -1.227 -0.790", "H 3.137 1.212 -1.467", "H -0.824 -1.964 3.071", "H -0.230 -4.423 -0.197", "H -0.121 -1.997 4.451", "H 1.089 -2.756 2.544", "H -2.841 0.727 -0.007", "H -0.621 -2.936 -0.422", "H 2.554 -1.284 1.725", "H 1.210 -3.074 1.030", "H -0.060 -0.425 -2.871", "H 3.803 -0.457 1.297", "H 1.124 0.662 1.308", "H -0.771 -0.376 1.364"], "intermediate 2": ["N 2.649 -0.034 -1.760", "Si 1.912 0.080 -0.195", "N 1.374 1.752 -0.080", "Si 0.231 2.298 -1.312", "N 1.085 2.052 -2.805", "Si 1.658 0.455 -3.077", "N 0.178 -0.556 -2.870", "Si -0.931 -0.475 -1.076", "N 0.494 -0.924 -0.152", "N -1.135 1.242 -1.229", "O 1.239 -3.493 -1.232", "O -1.342 2.631 4.109", "P -1.155 2.142 2.588", "O 0.431 2.199 2.430", "O -1.841 3.132 1.710", "O -1.614 0.697 2.486", "O -2.082 -2.938 1.512", "O -0.172 -1.562 2.887", "O -2.119 -0.587 0.351", "H 3.276 -0.824 -1.930", "H 2.838 -0.277 0.892", "H 2.184 2.383 -0.044", "H -0.159 3.702 -1.122", "H 0.749 2.561 -3.625", "H 2.275 0.255 -4.397", "H -0.526 -0.346 -3.587", "H -1.750 -1.499 -1.745", "H 0.268 -1.218 0.804", "H -1.039 1.990 4.775", "H -2.225 -1.525 0.709", "H 0.557 -4.104 -0.916", "H -0.639 -0.689 2.881", "H 0.757 2.011 1.488", "H -1.933 -0.004 1.179", "H -1.685 -3.628 0.957", "H -1.349 -2.614 2.095", "H 0.386 -1.556 -2.976", "H 0.082 -1.723 3.807", "H 0.992 -2.623 -0.839", "H -1.917 1.618 -0.690"], "intermediate 3": ["N -0.658 -2.821 -1.950", "Si 0.130 -2.617 -0.436", "N 1.610 -1.768 -0.654", "Si 1.558 -0.344 -1.609", "N 0.749 -0.679 -3.085", "Si -0.783 -1.456 -2.988", "N -1.802 -0.332 -2.039", "Si -1.368 0.451 -0.114", "N -0.924 -1.461 0.442", "N 0.470 0.782 -0.699", "O 0.437 -1.794 3.110", "O 1.430 1.447 1.804", "P 0.076 1.525 2.492", "O -0.032 0.857 3.834", "O -1.017 0.948 1.520", "O -0.321 3.062 2.698", "O 2.811 -0.864 1.906", "O -0.491 4.197 0.303", "O -1.717 2.040 -0.756", "H -0.559 -3.733 -2.399", "H 0.278 -3.871 0.315", "H 2.197 -1.674 0.187", "H 2.856 0.321 -1.784", "H 0.965 -0.096 -3.896", "H -1.357 -1.766 -4.305", "H -1.951 0.540 -2.558", "H -2.787 0.117 0.195", "H -0.553 -1.386 1.406", "H 0.970 1.064 0.180", "H 1.337 -1.641 2.752", "H -0.351 3.564 1.828", "H -2.741 -0.722 -1.897", "H 0.380 4.291 -0.112", "H 2.369 0.027 1.906", "H 0.390 1.655 -1.234", "H -0.916 3.421 -0.153", "H -1.859 -1.868 0.562", "H 3.626 -0.758 2.418", "H 0.206 -0.916 3.494", "H -2.657 2.259 -0.683"], "saddle 3": ["N -1.968 -1.252 3.508", "Si -3.045 -0.676 2.260", "N -2.976 -1.900 1.007", "Si -1.415 -2.161 0.364", "N -0.317 -2.509 1.636", "Si -0.329 -1.468 3.027", "N 0.271 0.083 2.409", "Si -0.626 0.866 1.034", "N -2.322 0.735 1.598", "N -0.867 -0.510 -0.247", "O -2.322 0.872 -2.312", "O 3.516 1.283 -0.420", "P 2.373 0.430 0.024", "O 1.024 1.212 0.091", "O 2.132 -0.795 -0.970", "O 2.559 -0.227 1.418", "O 1.922 0.083 -3.428", "O 0.184 2.042 -2.447", "O 4.339 1.333 -3.009", "H -2.337 -2.007 4.093", "H -4.420 -0.478 2.751", "H -3.732 -1.880 0.319", "H -1.339 -3.082 -0.777", "H 0.584 -2.902 1.353", "H 0.547 -1.962 4.100", "H 0.358 0.775 3.165", "H -0.696 2.340 0.967", "H -2.639 1.619 1.997", "H 0.010 -0.644 -0.768", "H 4.085 1.369 -2.051", "H -1.482 1.359 -2.481", "H -2.462 0.332 -3.104", "H 0.526 1.912 -1.534", "H 2.056 -0.515 -1.945", "H 2.793 0.549 -3.460", "H 1.275 0.801 -3.246", "H 1.559 -0.127 1.973", "H 0.320 2.980 -2.651", "H 4.400 2.258 -3.291", "H -1.539 -0.137 -0.955"], "saddle 4": ["N 2.100 0.993 0.386", "Si 1.647 2.303 -0.624", "N 1.062 3.593 0.329", "Si -0.204 3.170 1.473", "N 0.517 1.959 2.497", "Si 1.060 0.557 1.681", "N -0.455 -0.042 0.877", "Si -1.301 1.002 -0.528", "N 0.184 1.630 -1.533", "N -1.459 2.355 0.624", "O -3.307 -0.603 1.122", "O 0.799 -1.036 -2.590", "P -0.393 -1.635 -1.899", "O -1.195 -2.470 -3.011", "O -1.395 -0.500 -1.466", "O -0.123 -2.516 -0.695", "O 2.218 -2.983 0.565", "O -2.335 -3.170 0.770", "O 3.243 -1.169 -1.304", "H 2.608 0.235 -0.101", "H 2.641 2.668 -1.641", "H 0.987 4.500 -0.137", "H -0.663 4.364 2.201", "H 1.169 2.322 3.198", "H 1.607 -0.505 2.534", "H -1.223 -0.143 1.557", "H -2.566 1.375 -1.204", "H 0.500 0.853 -2.146", "H -3.742 -0.524 1.984", "H -3.026 -1.547 1.060", "H -2.031 -3.590 1.588", "H -0.287 -1.006 0.539", "H -1.935 -2.992 -2.657", "H 2.445 -3.917 0.449", "H 3.049 -1.861 -0.634", "H 1.349 -2.868 0.105", "H -0.189 2.350 -2.168", "H -1.511 -2.982 0.255", "H 2.405 -1.122 -1.821", "H -2.247 2.951 0.369"], "saddle 5": ["N 1.678 0.191 -3.062", "Si 1.410 1.542 -2.014", "N -0.278 1.913 -2.099", "Si -1.348 0.616 -1.740", "N -0.948 -0.744 -2.709", "Si 0.708 -1.200 -2.798", "N 1.032 -1.710 -1.108", "Si 0.909 -0.515 0.512", "N 1.684 1.026 -0.343", "N -0.902 0.124 -0.064", "O -1.651 2.828 0.884", "O -2.336 -2.013 1.504", "P -1.078 -2.804 1.230", "O 0.166 -1.854 1.377", "O -0.931 -3.822 2.473", "O -0.993 -3.546 -0.075", "O -1.656 -0.010 3.230", "O 0.665 0.489 2.071", "O 0.996 2.838 1.245", "H 2.614 0.072 -3.452", "H 2.282 2.681 -2.343", "H -0.544 2.832 -1.739", "H -2.769 0.980 -1.796", "H -1.507 -0.878 -3.554", "H 0.977 -2.291 -3.745", "H 1.991 -2.067 -1.030", "H 2.267 -0.952 0.936", "H 2.691 0.894 -0.195", "H -1.598 -0.545 0.305", "H 1.715 3.395 1.576", "H -2.089 2.824 1.747", "H -0.695 3.004 1.081", "H 0.779 1.506 1.947", "H -0.212 -4.467 2.367", "H -1.994 -0.759 2.670", "H -1.588 -0.371 4.126", "H 0.418 -2.517 -0.878", "H -0.186 0.307 2.582", "H 1.409 2.021 0.395", "H -1.090 0.982 0.487"]}, "notes_on_the_results": {"doubts": ["The highest point of the climb is held point 1, and no saddle, so the barrier is only a rough one."]}, "run_times": ["search by a learned potential (OrbMol-v2) plus a model of solvation (40 atoms): 968 s on 32 vCPUs (AMD EPYC).", "convergence of saddles, with the descents to their ends, by B3LYP-D4 in C-PCM water, in PySCF, 15 runs (40 atoms): 326 to 2,548 s each on 16 vCPUs (AMD EPYC, Intel Xeon).", "relaxation of the lowest candidates by B3LYP-D4 in C-PCM water, in PySCF, 7 runs (40 atoms): 122 to 1,365 s each on 16 vCPUs (AMD EPYC, Intel Xeon).", "vibrations by B3LYP-D4 in C-PCM water, in PySCF, 24 runs (40 atoms): 1,280 to 2,658 s each on 32 vCPUs (AMD EPYC, Intel Xeon).", "def2-TZVPD single points in PySCF, in four functionals in SMD water, and in ωB97M-V also in C-PCM and a vacuum, 14 runs (40 atoms): 818 to 1,624 s each on 16 vCPUs (AMD EPYC, Intel Xeon).", "search by a learned potential (OrbMol-v2) plus a model of solvation, 5 runs (20 to 40 atoms): 216 to 2,080 s each on 16 vCPUs (AMD EPYC, Intel Xeon).", "relaxed scan of a bond by B3LYP-D4 in C-PCM water, in PySCF (40 atoms): 2,786 s on 16 vCPUs (AMD EPYC).", "relaxation of the lowest candidates by B3LYP-D4 in C-PCM water, in PySCF, 4 runs (20 to 23 atoms): 146 to 328 s each on 8 vCPUs (AMD EPYC).", "vibrations by B3LYP-D4 in C-PCM water, in PySCF, 4 runs (20 to 23 atoms): 343 to 689 s each on 16 vCPUs (AMD EPYC, Intel Xeon).", "def2-TZVPD single points in PySCF, in four functionals in SMD water, and in ωB97M-V also in C-PCM and a vacuum, 5 runs (3 to 23 atoms): 18 to 755 s each on 4 vCPUs (AMD EPYC, Intel Xeon).", "search by a learned potential (OrbMol-v2) plus a model of solvation (3 atoms): 10 s on 4 vCPUs (AMD EPYC).", "relaxation of the lowest candidates by B3LYP-D4 in C-PCM water, in PySCF (3 atoms): 17 s on 4 vCPUs (AMD EPYC).", "vibrations by B3LYP-D4 in C-PCM water, in PySCF (3 atoms): 7 s on 4 vCPUs (AMD EPYC)."]}